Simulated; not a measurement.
{"series": "Ru(dmpd)* (dmpd is 2,4-dimethylpentadienyl, C7H11), on the clean faces of conductors", "what_changes": "the face", "about": "These values are gathered from the members' own records, and the series may have further members that aren't given here. A pair of members is compared in the methods that have both. The methods disagree on it if two put it in opposite orders, each by more than any stated margin, and it's otherwise too close to tell if one is within that margin. Signs are counted likewise. A percentage is null where the mean size is within the margin. Agreement between methods doesn't show that they're right.", "quantities": [{"quantity": "the energy of Ru(solid) + 7 CH4(g) → Ru(dmpd)* + 8.5 H2(g), in eV", "methods_and_checks": ["Plane-wave PAW DFT. rev-vdW-DF2 made the structures and vibrations, from starts that learned potentials proposed, and r²SCAN+rVV10, optB88-vdW and RPBE are single points on those structures. optB88-vdW is close kin to rev-vdW-DF2, so their agreement shows little, and RPBE has no dispersion, so it binds large fragments too weakly. A star marks what is adsorbed. Each fragment is alone in its cell on a clean face, where a film that grows is crowded and rough. Energies are electronic, with no zero-point energy unless they say so. Against 9 binding energies of H, O and small molecules on Ru, Rh and Ir, derived from measurements, the mean absolute error was 0.33 eV (29% of the mean size) in rev-vdW-DF2, 0.49 (43%) in r²SCAN+rVV10, 0.33 (29%) in optB88-vdW and 0.29 (25%) in RPBE. In rev-vdW-DF2, all of them were too strong. RPBE's error is mostly that of NH₃ and two alkanes, which it binds too weakly or not at all. In rev-vdW-DF2, 7 differences between them of over 0.2 eV (0.61 on average) were 25% off, and 100% had the right sign. So rev-vdW-DF2 missed our pass mark (0.2 eV and 25%, with differences under 50% off and 85% right in sign). Trends between faces are barely tested. No measured case had a halogen, a precursor or a large ligand, or was on Mo or a compound. In all 26 whole reactions that were checked against tabulated enthalpies (of metal halides, carbonyls and RuO₄), all four methods put the way from the gaseous precursor to the film too far uphill, by a mean 1.6 to 1.9 eV a molecule (47% to 57% of the mean size). Their spread doesn't show this error, and how it's shared among the steps is unknown."], "members": [{"member": "Ru(0001)", "rev-vdW-DF2": 5.62, "r²SCAN+rVV10": 6.04, "optB88-vdW": 5.64, "RPBE": 8.16}, {"member": "Ru(10-11)", "rev-vdW-DF2": 4.61, "r²SCAN+rVV10": 4.99, "optB88-vdW": 4.62, "RPBE": 7.33}, {"member": "Ru(10-15)", "rev-vdW-DF2": 3.85, "r²SCAN+rVV10": 4.25, "optB88-vdW": 3.84, "RPBE": 6.37}], "agreement": {"margin": 0.05, "all methods but RPBE": {"on_each_member's_sign": {"agree": 3, "disagree": 0}, "on_each_pair's_order": {"agree": 3, "disagree": 0}}, "all methods": {"on_each_member's_sign": {"agree": 3, "disagree": 0}, "on_each_pair's_order": {"agree": 3, "disagree": 0}}, "r²SCAN+rVV10 against rev-vdW-DF2": {"on_each_member's_sign": {"agree": 3, "disagree": 0}, "on_each_pair's_order": {"agree": 3, "disagree": 0}, "mean_difference": 0.4, "mean_absolute_difference_as_percent_of_the_mean_size": 8.5, "mean_absolute_difference_in_changes_between_members_as_percent_of_their_mean_size": 2.3}, "optB88-vdW against rev-vdW-DF2": {"on_each_member's_sign": {"agree": 3, "disagree": 0}, "on_each_pair's_order": {"agree": 3, "disagree": 0}, "mean_difference": 0.00667, "mean_absolute_difference_as_percent_of_the_mean_size": 0.3, "mean_absolute_difference_in_changes_between_members_as_percent_of_their_mean_size": 1.7}, "RPBE against rev-vdW-DF2": {"on_each_member's_sign": {"agree": 3, "disagree": 0}, "on_each_pair's_order": {"agree": 3, "disagree": 0}, "mean_difference": 2.59, "mean_absolute_difference_as_percent_of_the_mean_size": 55.3, "mean_absolute_difference_in_changes_between_members_as_percent_of_their_mean_size": 11.3}}}]}